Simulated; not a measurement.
{"formula": "Cr2Rh9Ir", "space_group": "P4/mmm", "property": "relaxed structure and formation energy", "method": {"name": "r²SCAN", "program": "dft", "known_error": "On magnetic metals in our tests, it missed measured formation enthalpies by 0.08 eV per atom and volumes by 2% on average. Its competing phases and elements may have used any of our builds. Put on one zero, their energies agreed within 0.13 meV per atom in nine of ten, but about one magnetic run in fifty ended in another state."}, "notes": ["A learned potential took the relaxation's first steps, and DFT finished it. No distortion of lower symmetry was looked for, except any that an order of spins or orbitals brings, so the crystal may be unstable against one.", "The values with spin–orbit coupling rest on a further run, with no atom moved and the spins started along c. All the others leave it out.", "The hull is built from a list of measured and predicted phases of these elements, in the same method. Most of those were relaxed by a learned potential and then loosely by DFT, which in a few left the potential's cell as it was.", "In our tests the cohesive energies of 22 transition metals missed by 0.4 eV per atom on average, and a compound carries its elements' errors in proportion.", "The states at the Fermi level are averaged over about 0.1 eV.", "A label such as Rh1 counts that element's sites, in the structure's order.", "The formation energy is relative to antiferromagnetic bcc Cr, fcc Rh and fcc Ir.", "Our list of phases has no other structure of this formula, so none was compared.", "r²SCAN puts the magnetic metals Cr, Fe and Co too low in energy beside many of their compounds, so one that has been made can seem unstable, most of all where that element is among its competing phases. In our tests, the formation energies of CoSb, Co₂P, Zr₂Co, HfCo₂, FeGe, FeSi and Cr₃Si lay about 0.1 to 0.2 eV per atom above measured ones, but those of Pt's alloys with Cr or Fe (CrPt₃, FePt, FePt₃ and Fe₃Pt) lay about as far below.", "r²SCAN can give a metal moments that are too large, or that the real one lacks, and can choose the wrong order."], "structure": {"cell": {"a": 3.792, "c": 11.4}, "sites": [["Cr", "2g", 0, 0, 0.337], ["Rh", "1c", 0.5, 0.5, 0], ["Rh", "2e", 0, 0.5, 0.5], ["Rh", "2h", 0.5, 0.5, 0.3333], ["Rh", "4i", 0, 0.5, 0.1672], ["Ir", "1a", 0, 0, 0]], "relaxed_in": "r²SCAN", "before_relaxation": {"source": "a calculated one from the Alexandria database", "space_group": "P4/mmm", "cell": {"a": 3.819, "c": 11.47}, "sites": [["Cr", "2g", 0, 0, 0.3368], ["Rh", "1c", 0.5, 0.5, 0], ["Rh", "2e", 0, 0.5, 0.5], ["Rh", "2h", 0.5, 0.5, 0.334], ["Rh", "4i", 0, 0.5, 0.1688], ["Ir", "1a", 0, 0, 0]]}}, "values": {"formation_energy_eV_per_atom": -0.102, "energy_above_hull_meV_per_atom": 11, "cohesive_energy_eV_per_atom": 5.36, "band_gap_eV": 0.0, "states_at_fermi_level_per_eV_per_atom": 0.93, "unenhanced_sommerfeld_coefficient_mJ_per_K2_per_mol_of_atoms": 2.19, "density_g_per_cm3": 12.38, "volume_Å3_per_atom": 13.66, "magnetic_order": "antiferromagnetic", "kind_of_order_is_decided_in_this_method": true, "net_moment_μB_per_formula_unit": 0.0, "formation_energy_with_spin_orbit_eV_per_atom": -0.105, "band_gap_with_spin_orbit_eV": 0.0, "states_at_fermi_level_with_spin_orbit_per_eV_per_atom": 0.94, "dimensions_of_bonding": 3, "is_polar": false, "nearest_neighbours_Å": {"Cr–Rh": 2.66, "Rh–Ir": 2.68, "Rh–Rh": 2.68}, "neighbours": {"Cr": "12 Rh (4 at 2.66, 4 at 2.68 and 4 at 2.71 Å) [cuboctahedron]", "Rh1": "4 Ir at 2.68 Å and 8 Rh at 2.69 Å [cuboctahedron]", "Rh2": "4 Cr at 2.66 Å and 8 Rh at 2.68 Å [cuboctahedron]", "Rh3": "8 Rh at 2.68 Å and 4 Cr at 2.68 Å [cuboctahedron]", "Rh4": "8 Rh (6 at 2.68 and 2 at 2.69 Å), 2 Ir at 2.69 Å and 2 Cr at 2.71 Å [cuboctahedron]", "Ir": "12 Rh (4 at 2.68 and 8 at 2.69 Å) [cuboctahedron]"}, "shortest_distances_of_other_pairs_Å": {"Cr–Cr": 3.72, "Ir–Ir": 3.79, "Cr–Ir": 3.84}, "lowest_mixture_of_other_formulas": [{"formula": "CrRh3", "space_group": "Pm-3m", "share_of_atoms": 0.556, "formation_energy_eV_per_atom": -0.155, "structure_is_from": "the Materials Project"}, {"formula": "Rh", "share_of_atoms": 0.333}, {"formula": "CrIr3", "space_group": "Pm-3m", "share_of_atoms": 0.111, "formation_energy_eV_per_atom": -0.249, "structure_is_from": "the Materials Project"}], "energy_above_that_mixture_meV_per_atom": 11}, "run_times": {"relaxation_and_ground_state": ["The learned potential PET-OMat, first guess at the structure, which DFT may not use (12 atoms): 9 s on 4 vCPUs (Intel Xeon).", "r²SCAN single point, 2 runs (12 atoms, spin-polarised): 26 s (50 k-points) and 38 s (243 k-points, light settings) on 4 vCPUs (Intel Xeon).", "r²SCAN single point (24 atoms, 324 k-points, spin-polarised): 8.4 min on 32 vCPUs (Intel Xeon).", "r²SCAN single point (24 atoms, 324 k-points, spin-polarised): 4.9 min on 16 vCPUs (Intel Xeon).", "r²SCAN relaxation, 3 runs (spin-polarised): from 16 s (12 atoms, 256 k-points, 5 steps) to 77 s (24 atoms, 324 k-points, 4 steps) on 16 vCPUs (Intel Xeon), summing to 2.4 min.", "r²SCAN single point, 6 runs (12 atoms, light settings): from 8 s (243 k-points) to 21 s (243 k-points, spin-polarised) on 4 vCPUs (Intel Xeon), summing to 89 s.", "r²SCAN single point, 12 runs (spin-polarised): from 8 s (24 atoms, 100 k-points, light settings) to 36 s (24 atoms, 324 k-points) on 16 vCPUs (Intel Xeon), summing to 3.6 min.", "r²SCAN relaxation (24 atoms, 128 k-points, spin-polarised, 4 steps): 7.0 min on 16 vCPUs (Intel Xeon).", "r²SCAN relaxation (24 atoms, 324 k-points, spin-polarised, 4 steps): 7.7 min on 32 vCPUs (Intel Xeon).", "r²SCAN single point with band energies (24 atoms, 324 k-points, bands at 77 k-points, spin-polarised): 67 s on 16 vCPUs (Intel Xeon).", "r²SCAN single point with density of states (24 atoms, 98 k-points, 784-point k-mesh for the density of states, spin-polarised): 43 s on 16 vCPUs (Intel Xeon).", "r²SCAN+SOC single point with density of states (24 atoms, 98 k-points, 784-point k-mesh for the density of states): 4.9 min on 16 vCPUs (Intel Xeon).", "Together these used 15 vCPU-hours."]}}